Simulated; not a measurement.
{"formula": "Rb3Sc3NpS8", "space_group": "R-3m", "property": "orbital make-up of the electronic states", "method": {"name": "r²SCAN+rVV10, with Löwdin's projections of the states", "program": "our DFT code", "known_error": "In our tests on 61 crystals, our DFT code and VASP agreed within 0.05 eV on a centre and 1 point on a share nine times in ten, but another choice of orbitals often changes a share by 10 to 60% of itself, and typically moves a centre by 0.1 eV, or by 0.3 for an early metal's d and 0.7 for a metal's p."}, "notes": ["Our DFT code projects the states on free atoms' orbitals, made orthogonal by Löwdin's method, and our own script averages over energy, so counts and shares are approximate.", "A shell's centre is the mean energy of the middle 80% of its filled states, over all its element's atoms, and its marks are the means around their 10% and 90% points. Its count includes its share of the bonds, so a formally empty shell has one too.", "Energies are from the valence-band top, and states are counted down to −12 eV, or −17 for Rb 4p, Sc 3d, Np 6d and S 3p. A shell may have gaps between its marks, so its centre is a mean and needn't be a level. Weight in a distant band can pull a mark far out, and the centre too.", "In reality the 5f states of Np are much changed by spin–orbit coupling and by correlation, which are left out, so their figures are only a rough guide.", "The shares of the highest filled and the lowest empty state are means over any states that are degenerate with them. Those within 0.3 eV can differ, since a flatter band nearby can outweigh that state.", "The rest of the states lies in shells that aren't named, such as most elements' outer s, or in no orbital, as between the atoms. Most metals' empty p shells aren't projected on, so their neighbours' counts and shares take in part of that weight.", "The d shells of Sc and Np are wide enough to take in part of the neighbours' states, so their weight in the filled states can be too high.", "These states are calculated without spin–orbit coupling, which would split Rb 4p.", "The remaining notes are on the crystal's structure and ground state.", "A partly filled 5f shell has several states in r²SCAN, and a calculation can end in one that is up to 0.1 eV per atom above the lowest, with another gap and another ranking of the magnetic orders.", "The ground state's moments on neptunium are the spins alone, without the orbital moments that spin–orbit coupling brings. The real moments on neptunium, and their order, may be quite different, or they may vanish.", "r²SCAN puts the filled 5f levels of neptunium too high and the empty ones too low, so the real gap may be much wider than r²SCAN's.", "r²SCAN+rVV10 can choose the wrong magnetic order, or give one to a crystal that really has none."], "values": {"filled_shells": {"Rb 4p": {"electrons_per_atom": 6.0, "centre_eV": -10.97, "lower_mark_eV": -11.7, "upper_mark_eV": -10.7}, "Sc 3d": {"electrons_per_atom": 1.6, "centre_eV": null, "lower_mark_eV": null, "upper_mark_eV": -1.7}, "Np 6d": {"electrons_per_atom": 2.4, "centre_eV": null, "lower_mark_eV": null, "upper_mark_eV": -2.0}, "Np 5f": {"electrons_per_atom": 3.9, "centre_eV": -0.82, "lower_mark_eV": -2.2, "upper_mark_eV": -0.1}, "S 3p": {"electrons_per_atom": 4.8, "centre_eV": -2.31, "lower_mark_eV": -3.5, "upper_mark_eV": -1.2}}, "shares_within_0.3_eV_of_the_valence_band_top_percent": {"Np 5f": 62, "S 3p": 35, "the rest": 3}, "shares_within_0.3_eV_of_the_conduction_band_bottom_percent": {"Np 5f": 78, "Sc 3d": 11, "S 3p": 8, "Np 6d": 1, "the rest": 2}, "shares_of_the_highest_filled_state_percent": {"Np 5f": 59, "S 3p": 39, "the rest": 2}, "shares_of_the_lowest_empty_state_percent": {"Np 5f": 80, "Sc 3d": 13, "S 3p": 5, "the rest": 2}}, "structure": {"cell": {"a": 7.652, "c": 23.073}, "sites": [["Rb", "9d", 0.5, 0, 0.5], ["Sc", "9e", 0.5, 0, 0], ["Np", "3a", 0, 0, 0], ["S", "6c", 0, 0, 0.2728], ["S", "18h", 0.1618, 0.8382, 0.6043]], "relaxed_in": "r²SCAN+rVV10", "starting_structure": "a calculated one from the Alexandria database"}, "ground_state": {"method": "r²SCAN+rVV10", "program": "our DFT code", "energy_above_hull_meV_per_atom": 12, "magnetic_order": "antiferromagnetic"}, "notes_on_the_results": {"notes": ["Part of Sc 3d lies far down, among the s bands, which pull its lower mark down to −9.0 eV, and can pull its centre too, which comes out at −2.82 eV, so neither is given as a value.", "Part of Np 6d lies far down, among the s bands, which pull its lower mark down to −12.3 eV, and can pull its centre too, which comes out at −4.63 eV, so neither is given as a value.", "The highest energy at which Rb 4p holds most of the states is −10.52 eV, and the next band begins 6.25 eV above that."]}, "run_times": {"this_property": ["Our DFT code, r²SCAN+rVV10 single point with density of states (30 atoms, 36 k-points, 280-point k-mesh for the density of states, spin-polarised): 7.3 min on 16 vCPUs (Intel Xeon)."]}}